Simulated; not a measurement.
{"formula": "Ca5Ag4Ga", "space_group": "P4/mmm", "property": "orbital make-up of the electronic states", "method": {"name": "r²SCAN, with Löwdin's projections of the states", "program": "our DFT code", "known_error": "In our tests on 61 crystals, our DFT code and VASP agreed within 0.05 eV on a centre and 1 point on a share nine times in ten, but another choice of orbitals often changes a share by 10 to 60% of itself, and typically moves a centre by 0.1 eV, or by 0.3 for an early metal's d and 0.7 for a metal's p."}, "notes": ["Our DFT code projects the states on free atoms' orbitals, made orthogonal by Löwdin's method, and our own script averages over energy, so counts and shares are approximate.", "A shell's centre is the mean energy of the middle 80% of its filled states, over all its element's atoms, and its marks are the means around their 10% and 90% points. Its count includes its share of the bonds, so a formally empty shell has one too.", "Energies are from the Fermi level, and states are counted down to −12 eV, or −17 for Ga 4s and Ga 4p. A shell may have gaps between its marks, so its centre is a mean and needn't be a level. Weight in a distant band can pull a mark far out, and the centre too.", "Densities of states are of both spins, and are converged to about 5%, except beside narrow peaks and in dips. Those at the Fermi level are averaged over about 0.1 eV, so beside a steep edge they take in its tail.", "The rest of the states lies in shells that aren't named, such as most elements' outer s, or in no orbital, as between the atoms. Most metals' empty p shells aren't projected on, so their neighbours' counts and shares take in part of that weight.", "The empty d shell of Ca is projected on for the shares, and not for the counts.", "The d shell of Ca is wide enough to take in part of the neighbours' states, so its weight at the Fermi level can be too high."], "structure": {"cell": {"a": 3.642, "c": 18.756}, "sites": [["Ca", "1a", 0, 0, 0], ["Ca", "2g", 0, 0, 0.2], ["Ca", "2g", 0, 0, 0.4021], ["Ag", "2h", 0.5, 0.5, 0.0993], ["Ag", "2h", 0.5, 0.5, 0.3008], ["Ga", "1d", 0.5, 0.5, 0.5]], "relaxed_in": "r²SCAN", "starting_structure": "a calculated one from the Alexandria database"}, "values": {"filled_shells": {"Ag 4d": {"electrons_per_atom": 9.9, "centre_eV": -5.0, "lower_mark_eV": -5.3, "upper_mark_eV": -4.7}, "Ga 4s": {"electrons_per_atom": 1.7, "centre_eV": -5.79, "lower_mark_eV": -7.1, "upper_mark_eV": -2.8}, "Ga 4p": {"electrons_per_atom": 3.0, "centre_eV": -1.33, "lower_mark_eV": -3.8, "upper_mark_eV": -0.3}}, "states_at_the_fermi_level_per_eV_per_atom": 0.62, "mean_states_per_eV_per_atom_in_ranges_from_the_fermi_level": {"−1.5 to 0 eV": 0.41, "−0.3 to 0 eV": 0.57, "0 to 0.3 eV": 0.64, "0 to 1.5 eV": 0.56}, "shares_at_the_fermi_level_percent": {"Ca 3d": 49, "Ga 4p": 9, "Ag 4d": 2, "Ga 4s": 1, "the rest": 39}, "states_at_the_fermi_level_per_eV_per_atom_of_its_element": {"Ca 3d": 0.62, "Ag 4d": 0.027, "Ga 4s": 0.035, "Ga 4p": 0.59}}, "ground_state": {"method": "r²SCAN", "program": "our DFT code", "energy_above_hull_meV_per_atom": 34, "magnetic_order": "none"}, "notes_on_the_results": {"notes": ["Within 1.5 eV of the Fermi level the density of states, per eV and atom and averaged over about 0.1 eV, is highest (0.67) at +0.05 eV. Within 1.5 eV of the Fermi level it is lowest (0.25) at −1.05 eV."]}, "run_times": {"this_property": ["Our DFT code, r²SCAN single point with density of states, 2 runs (10 atoms, 300 k-points, 1,296-point k-mesh for the density of states): 24 to 28 s each on 16 vCPUs (AMD EPYC).", "Of these, the runs added for the analysis of the shells (methods run: r²SCAN) used 7.5 vCPU-minutes.", "Of these, the runs added for the analysis of the Fermi level (methods run: r²SCAN) used 6.4 vCPU-minutes.", "A calculation may also rest on runs that weren't added for it."]}}